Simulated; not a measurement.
{"formula": "Co7Ge4", "space_group": "P-6m2", "property": "altermagnetism and spin splitting", "method": {"name": "r²SCAN", "program": "dft", "known_error": "Its classing of a given order agreed with a second analysis for all 137 antiferromagnets in our tests, so it is as sure as the calculated order and structure."}, "notes": ["The remaining notes are on the crystal's structure and ground state.", "r²SCAN puts the magnetic metals Cr, Fe and Co too low in energy beside many of their compounds, so one that has been made can seem unstable, most of all where that element is among its competing phases.", "r²SCAN can give a metal moments that are too large, or that the real one lacks, and can choose the wrong order."], "caution": "The crystal's structure or ground state is in some doubt; see the notes after the results.", "structure": {"cell": {"a": 3.963, "c": 9.906}, "sites": [["Co", "1a", 0, 0, 0], ["Co", "2h", "1/3", "2/3", 0.1284], ["Co", "2h", "1/3", "2/3", 0.3818], ["Co", "2i", "2/3", "1/3", 0.2651], ["Ge", "1e", "2/3", "1/3", 0], ["Ge", "1f", "2/3", "1/3", 0.5], ["Ge", "2g", 0, 0, 0.242]], "relaxed_in": "r²SCAN", "starting_structure": "a calculated one from the Alexandria database"}, "values": {"is_altermagnet": false, "largest_spin_moment_within_a_sphere_μB": 1.87, "best_other_order_less_best_altermagnet_meV_per_magnetic_atom": -66}, "ground_state": {"method": "r²SCAN", "program": "dft", "energy_above_hull_meV_per_atom": 115, "magnetic_order": "antiferromagnetic", "kind_of_order_is_decided_in_this_method": false}, "notes_on_the_results": {"notes": ["In the calculated order, spins are parallel out to 2.54 Å, and opposed in 2/3 of the Co2–Co2 pairs at 3.96 Å and in 2/3 of the Co3–Co3 pairs at 3.96 Å. That leaves out the Co atoms with smaller moments. An element's sites are numbered as they come in the structure. The real crystal's pattern can be another.", "It isn't an altermagnet, since a translation takes one spin's atoms to the other's, which makes the two spins' bands the same at every k-point. Of the orders that were searched, the best altermagnet lies 66 meV per magnetic atom higher. That compares the best order of each sort on the structure and k-points of the search's rougher runs, and so leaves out what each gains by relaxing.", "The remaining notes are on the crystal's structure and ground state.", "The magnetic order is undecided, since the lowest states are too close to rank with confidence.", "In its magnetic order, a distortion strains the crystal by up to 0.8% and shifts atoms by up to 0.03 Å, which is averaged out in the structure that is given."]}}